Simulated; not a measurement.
{"formula": "C8H16CuIN2", "space_group": "C222_1", "property": "band gap under pressure", "method": {"name": "r²SCAN+rVV10, from cells of slightly less and more volume with the shape and atoms relaxed, at 0 K", "program": "dft", "known_error": "In our tests of r²SCAN on nine mostly stiff crystals without moments, the gap's dE/d ln V was on average 1.0 eV from the measured one and its dE/dP 7 meV per GPa, though a soft crystal's error per GPa can be many times that."}, "notes": ["Its molecules, chains or layers are only weakly bound to one another, so the modulus, and any slope per GPa, is rough.", "The slopes leave out spin–orbit coupling, which can change them.", "The remaining notes are on the crystal's structure and ground state.", "r²SCAN binds monovalent Cu in halides too weakly against divalent Cu and the metal, by 0.3 to 0.5 eV for each Cu atom in our tests against measurement. So it makes the real CuCl, CuBr and CuI unstable, and halides with less Cu too stable.", "r²SCAN+rVV10 puts Cu's and Ag's filled d levels too high, so such a compound's gap is typically 0.6 to 1.1 eV too narrow, and can close."], "caution": "Some of these results are doubtful; see the notes after them.", "structure": {"cell": {"a": 8.867, "b": 12.865, "c": 9.562}, "sites": [["N", "8c", 0.165, 0.0451, 0.1334], ["H", "8c", 0.0854, 0.347, 0.414], ["H", "8c", 0.0976, 0.4714, 0.6239], ["H", "8c", 0.0696, 0.1684, 0.9197], ["H", "8c", 0.0886, 0.1968, 0.1714], ["H", "8c", 0.1544, 0.0278, 0.2372], ["H", "8c", 0.2082, 0.3665, 0.2717], ["H", "8c", 0.2122, 0.3152, 0.6668], ["H", "8c", 0.2008, 0.269, 0.9491], ["Cu", "4a", -0.0069, 0, 0], ["C", "8c", 0.1973, 0.3763, 0.3849], ["C", "8c", 0.1985, 0.4919, 0.4208], ["C", "8c", 0.1821, 0.1856, 0.9626], ["C", "8c", 0.1821, 0.1588, 0.1175], ["I", "4a", 0.7213, 0, 0]], "relaxed_in": "r²SCAN+rVV10", "starting_structure": "a measured one from the Crystallography Open Database"}, "values": {"gap_slope_with_pressure_meV_per_GPa": 264, "gap_slope_with_log_volume_eV": -2.49, "least_direct_gap_slope_with_log_volume_eV": -2.55, "hydrostatic_bulk_modulus_GPa": 9.4}, "ground_state": {"method": "r²SCAN+rVV10", "program": "dft", "energy_above_hull_meV_per_atom": 111, "band_gap_eV": 3.01, "band_gap_with_spin_orbit_eV": 2.99, "magnetic_order": "none"}, "notes_on_the_results": {"notes": ["With 2% less and more volume (steps of 0.02 in ln V), and the shape and atoms relaxed, the pressure changes by +0.21 and −0.17 GPa, which is a bulk modulus of 9.4 GPa. Each 1% of volume changes a by 0.28%, b by 0.39% and c by 0.33%.", "The r²SCAN+rVV10 gap changes by +50 meV when squeezed and by −49 meV when stretched, so dE/d ln V is −2.49 eV and dE/dP is 263.8 meV per GPa.", "The least direct gap changes by +51 meV when squeezed and by −51 meV when stretched, so its dE/d ln V is −2.55 eV and its dE/dP is 270.2 meV per GPa.", "Its elastic constants didn't settle whether the structure is mechanically stable, and these results are for it with its symmetry kept."]}, "run_times": {"this_property": ["r²SCAN+rVV10 relaxation in a fixed cell, 8 runs (56 atoms, 72 k-points): from 25 s (1 step) to 1.9 min (8 steps) on 16 vCPUs (Intel Xeon), summing to 8.1 min.", "r²SCAN+rVV10 single point with band energies, 3 runs (56 atoms, bands at 46 k-points): from 13 s to 49 s (both of those: 3×3×3 k-mesh) on 16 vCPUs, summing to 91 s.", "Together these used 2.6 vCPU-hours."]}}